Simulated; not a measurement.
{"what": "The least recoil energy that knocks MoCl off a surface, as in sputtering and in the ion step of plasma atomic layer etching", "surface": "bare Mo(110), then modified (added Cl: 4 in the cell, or 4.8 per nm²)", "kick": "It's given to the group MoCl, led by its Mo, with ligands that it shared with its neighbours, along the outward normal. All its atoms get the same velocity, whereas a real collision usually hits one. Of a recoil of the Mo alone, only 73% would be the motion of the group as a whole, so its threshold could be quite different.", "series": "Other records change the material, its ending, the modifier, its coverage, the kicked atoms or the angle.", "method": "Born–Oppenheimer molecular dynamics in plane-wave PAW DFT, with r²SCAN in VASP, a cutoff of 400 eV and no dipole correction. It has a shifted 2×2 mesh, Gaussian smearing of 0.2 eV, whose free energy it follows, and the PAW files Cl and Mo.", "search": "The kicked atoms are given one common velocity, and the rest start still, at 0 K. Velocity Verlet moves them on VASP's forces, with no thermostat and a time step that keeps each move under about 0.1 Å. As bonds stretch, the electrons are solved again from spin-polarised starts, and a lower state is taken. A trial near the threshold then goes back to about where that state became the lower. The energy that it still gains is added to the outward motion of the kicked atoms and their ligands. A trial ends once the leading atom has turned back, or has come clear, with whatever it carries, by 2.5 Å more than the covalent radii's sum and at least 4 Å, or by 0.8 Å less once it's over the whole slab and pulled by under 0.2 eV/Å. One that does neither in 1.6 ps or 700 steps, or that nears the slab's next image, counts as not leaving. One that is clear counts as leaving if it has energy to spare. That is its kinetic energy along the normal, less the binding that remains and the numerical drift of the total energy, of which a hot molecule, or one with atoms that weren't kicked, is charged only its rise's share. The binding comes from the slab and the fragment calculated apart, each neutral and as it stands. Kicks are tried until one that takes it off and one that doesn't lie within 6%. That assumes that a stronger kick never does less, which can fail where the atom runs into others or can take them with it. Where that seemed likely, a weaker kick was tried too.", "limits": "This is one site and one direction, and counts only the first flight. What leaves is taken to be neutral, and the electrons stay in their lowest state that was found. Their total spin is free to change, which a real flight may be too quick for, and would then cost more. There are no vibrations, which would spread the threshold, and no spin–orbit coupling, which would lower it for a heavy open-shell atom. It isn't the ion energy at which sputtering begins, since an ion passes on only part of its energy, and that has to be turned outwards.", "check_against_measurements": "Three thresholds in r²SCAN were checked against electron-beam damage. A threshold's largest part is the energy to free an atom, which was checked by 24 elements' cohesive energies, without zero-point or spin–orbit terms. In r²SCAN those are a mean of 0.36 eV (6%) off, and the differences between elements 0.51 eV (25%), of which 94% have the right sign. The three thresholds meet the marks that were set beforehand, but those differences miss theirs, of 20%, so a comparison between elemental solids is rough. Mo's own cohesive energy is 5.70 eV, 16.5% under the measured one (Kittel, 2005). Its bonds to other elements weren't checked.", "slab": "Mo₆₀Cl₄, over 84 Å². The slab was cut from the bulk crystal, with 5 atomic layers. The lowest 2 are held at the bulk's places. The modified layer is the lowest, in r²SCAN+rVV10 in our DFT code, of those that learned potentials proposed after 8,439 trial structures. A plasma leaves a layer that is less ordered, and often thicker. Its lattice is r²SCAN+rVV10's, from our DFT code. Its free atoms were relaxed in r²SCAN in VASP, to a largest force of 0.02 eV/Å.", "threshold_in_r²SCAN": {"eV": 10.2, "between_eV": [9.953, 10.5], "found": "as the middle of those two kicks, to within 2.7%", "the_Mo_leaves_just_above_it_as": "MoCl", "ratio_to_the_frozen_removal_energy": 1.24}, "the_kicked_atoms": {"about": "In r²SCAN, before the kick. Bonds are judged by distance, up to 1.25 times the covalent radii's sum, but none is counted between a compound's cations, and only one for an H on a non-metal. Bader's charges scatter by about 0.1 e between like atoms.", "kicked_mass_Da": 131.4, "depth_of_the_Mo_under_the_highest_atom_Å": 1.82, "bonds_to_the_rest_Å": {"Mo–Mo": [2.6, 2.62, 2.75, 2.76, 2.92, 2.94, 3.07, 3.13, 3.13, 3.23], "Mo–Cl": [2.63], "Cl–Mo": [2.5, 2.54]}, "bonds_within_the_group_Å": {"Mo–Cl": [2.64]}, "in_the_way": "Going straight, a kicked Mo would pass 1.90 Å from Cl 63. They're 2.63 Å apart at rest, and their covalent radii sum to 2.56. So it probably has to squeeze past, and the threshold may not be a measure of its bonds alone.", "Bader_charges_e": {"the_kicked_Mo": 0.25, "the_whole_group": -0.35, "mean_of_the_atoms_that_hold_it": {"Cl": -0.6, "Mo": 0.11}}}, "frozen_removal_energy": {"about": "The energy to take the kicked atoms far away with every atom frozen, theirs and the slab's, as single points on the r²SCAN structure. The slab and the free atoms are each neutral, and each the lowest that a few starting spins led to. The other methods start from r²SCAN's electronic states, and only rVV10 has long-range dispersion. Nothing relaxes, so it's more than a desorption energy.", "eV": {"r²SCAN": 8.23, "r²SCAN+rVV10": 8.81, "PBEsol": 9.88, "RPBE": 7.36}, "the_methods": "agree that it costs energy", "spread_eV": 2.52, "spread_%_of_r²SCAN's": 30.7, "moments_in_r²SCAN_μB": {"free MoCl": 5, "the slab that is left": 0.0}}, "trials_in_r²SCAN": [{"kick_eV": 9.953, "outcome": "the Mo turned back", "after_fs": 386, "steps_calculated": 104, "highest_rise_of_the_group's_centre_Å": 3.94, "gained_by_changes_of_spin_state_eV": 0.01, "drift_of_the_total_energy_%_of_the_kick": -0.1}, {"kick_eV": 10.5, "outcome": "MoCl leaves", "after_fs": 299, "steps_calculated": 84, "highest_rise_of_the_group's_centre_Å": 4.63, "kinetic_energy_along_the_normal_eV": 0.17, "binding_that_remains_eV": 0.14, "spare_eV": 0.05, "drift_of_the_total_energy_%_of_the_kick": -0.3}, {"kick_eV": 11.08, "outcome": "MoCl leaves", "after_fs": 251, "steps_calculated": 76, "highest_rise_of_the_group's_centre_Å": 4.9, "kinetic_energy_along_the_normal_eV": 0.72, "binding_that_remains_eV": 0.12, "spare_eV": 0.6, "gained_by_changes_of_spin_state_eV": 0.03, "drift_of_the_total_energy_%_of_the_kick": 0.0}, {"kick_eV": 11.82, "outcome": "MoCl leaves", "after_fs": 215, "steps_calculated": 72, "highest_rise_of_the_group's_centre_Å": 4.98, "kinetic_energy_along_the_normal_eV": 1.49, "binding_that_remains_eV": 0.12, "spare_eV": 1.37, "gained_by_changes_of_spin_state_eV": 0.01, "drift_of_the_total_energy_%_of_the_kick": 0.1}], "tests_of_the_method": {"The frozen removal energy in r²SCAN on a shifted 4×4 mesh": {"eV": 8.27, "difference_eV": 0.04, "difference_%": 0.5}}, "structure": {"about": "In Å, with atoms counted from 0.", "cell": [[10.428, 0.0, 0.0], [-3.792, 8.044, 0.0], [0.0, 0.0, 24.8]], "symbols": ["Mo", "Mo", "Mo", "Mo", "Mo", "Mo", "Mo", "Mo", "Mo", "Mo", "Mo", "Mo", "Mo", "Mo", "Mo", "Mo", "Mo", "Mo", "Mo", "Mo", "Mo", "Mo", "Mo", "Mo", "Mo", "Mo", "Mo", "Mo", "Mo", "Mo", "Mo", "Mo", "Mo", "Mo", "Mo", "Mo", "Mo", "Mo", "Mo", "Mo", "Mo", "Mo", "Mo", "Mo", "Mo", "Mo", "Mo", "Mo", "Mo", "Mo", "Mo", "Mo", "Mo", "Mo", "Mo", "Mo", "Mo", "Mo", "Mo", "Mo", "Cl", "Cl", "Cl", "Cl"], "positions": [[-0.474, 4.692, 2.0], [0.0, 7.373, 2.0], [1.422, 0.67, 2.0], [1.896, 3.352, 2.0], [2.37, 6.033, 2.0], [4.266, 2.011, 2.0], [4.74, 4.692, 2.0], [5.214, 7.373, 2.0], [6.636, 0.67, 2.0], [7.11, 3.352, 2.0], [-2.844, 6.033, 2.0], [-0.948, 2.011, 2.0], [0.948, 5.362, 4.223], [5.214, 0.0, 4.223], [2.844, 1.341, 4.223], [3.318, 4.022, 4.223], [3.792, 6.703, 4.223], [5.688, 2.681, 4.223], [6.162, 5.362, 4.223], [0.0, 0.0, 4.223], [8.058, 1.341, 4.223], [-1.896, 4.022, 4.223], [-1.422, 6.703, 4.223], [0.474, 2.681, 4.223], [2.374, 6.029, 6.446], [6.635, 0.664, 6.447], [4.264, 2.013, 6.443], [4.74, 4.688, 6.448], [5.216, 7.375, 6.446], [7.114, 3.347, 6.445], [-2.848, 6.038, 6.455], [1.425, 0.67, 6.449], [-0.946, 2.01, 6.448], [-0.476, 4.697, 6.45], [-0.003, 7.376, 6.45], [1.892, 3.347, 6.452], [3.771, 6.687, 8.673], [8.053, 1.34, 8.686], [5.715, 2.687, 8.671], [6.18, 5.356, 8.667], [-0.012, 0.008, 8.701], [-1.884, 4.015, 8.684], [-1.441, 6.736, 8.718], [2.85, 1.354, 8.697], [0.483, 2.666, 8.662], [0.947, 5.355, 8.686], [5.201, -0.017, 8.666], [3.323, 4.028, 8.689], [5.245, 7.349, 10.766], [-0.937, 2.057, 10.836], [7.028, 3.428, 10.856], [-2.823, 5.954, 10.823], [1.346, 0.808, 10.949], [-0.486, 4.725, 10.792], [0.052, 7.307, 10.836], [4.25, 1.96, 10.774], [1.875, 3.37, 10.81], [2.346, 6.146, 10.86], [6.717, 0.617, 10.817], [4.751, 4.596, 10.83], [7.73, 1.976, 12.766], [-0.535, 8.779, 12.772], [3.041, 4.684, 12.761], [6.832, 7.333, 12.765]], "held_atoms": [0, 1, 2, 3, 4, 5, 6, 7, 8, 9, 10, 11, 12, 13, 14, 15, 16, 17, 18, 19, 20, 21, 22, 23], "kicked_atoms": [52, 61], "direction_of_the_kick": [0, 0, 1], "moves_of_over_0.2_Å_by_the_end_of_the_trial_at_10.5_eV": {"Mo 52": [2.36, 0.77, 4.84], "Mo 57": [-0.24, -0.05, 0.1], "Mo 59": [-0.13, -0.2, 0.26], "Cl 60": [0.17, -0.19, 0.11], "Cl 61": [-1.55, 1.01, 4.08], "Cl 62": [-0.36, -0.02, 0.12], "Cl 63": [-0.88, -1.11, -0.01]}}, "run_times": ["r²SCAN relaxation in VASP (64 atoms): 1,198 s on 32 vCPUs (Intel Xeon).", "single point in VASP (r²SCAN), 7 runs (62 to 64 atoms): 165 to 861 s each on 32 vCPUs (AMD EPYC).", "single points of a free atom or molecule in VASP, in several spin states (r²SCAN), 4 runs (2 atoms): 337 to 434 s each on 16 vCPUs (AMD EPYC, Intel Xeon).", "a leg of a r²SCAN trajectory in VASP, 14 runs (64 atoms): 2,842 to 9,148 s each on 32 vCPUs (AMD EPYC, Intel Xeon).", "single points in VASP (r²SCAN, r²SCAN+rVV10, PBEsol, RPBE), 2 runs (62 to 64 atoms): 333 to 378 s each on 32 vCPUs (AMD EPYC).", "single points of a free atom or molecule in VASP, in several spin states (r²SCAN, r²SCAN+rVV10, PBEsol, RPBE) (2 atoms): 565 s on 16 vCPUs (AMD EPYC).", "r²SCAN single point in VASP, with Bader's charges by critic2 (64 atoms): 226 s on 32 vCPUs (AMD EPYC)."]}